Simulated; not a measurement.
{"formula": "CuBO2", "space_group": "I-42d", "property": "elastic stiffness", "method": {"name": "r²SCAN, from the stresses under strains of about 1% with the atoms relaxed, at 0 K", "program": "dft", "known_error": "In our tests of r²SCAN on semiconductors and insulators without moments, the bulk modulus was typically 6% from the measured one (167 crystals), and the shear modulus 4%, mostly too high (57)."}, "notes": ["The constants are the independent ones, in Voigt's notation, with x along a and y in the plane of a and b.", "The first three moduli are a polycrystal's, as Hill's means of Reuss's and Voigt's bounds, and they give the sound speeds and the Debye temperature. The hydrostatic bulk modulus is a single crystal's, in the limit of zero pressure. The minimum conductivity is Cahill's estimate of what vibrations alone would carry in the same solid fully disordered, at high temperature, and isn't the crystal's.", "An elastically stable crystal can still have unstable vibrations.", "The remaining notes are on the crystal's structure and ground state.", "r²SCAN binds monovalent Cu in oxides too weakly against divalent Cu and the metal, by about 0.1 eV for each Cu atom in our test against measurement. So it makes Cu₂O unstable against CuO and Cu, though the real one is stable.", "r²SCAN puts Cu's and Ag's filled d levels too high, so such a compound's gap is typically 0.8 to 1.5 eV too narrow, and can close."], "values": {"bulk_modulus_GPa": 226, "shear_modulus_GPa": 79.8, "young_modulus_GPa": 214, "poisson_ratio": 0.34, "elastically_stable": true, "elastic_constants_GPa": {"C11": 337, "C12": 171, "C13": 174, "C33": 318, "C44": 75.2, "C66": 92.4}, "density_g_per_cm3": 5.51, "hydrostatic_bulk_modulus_GPa": 226, "bulk_modulus_bounds_GPa": [226, 226], "shear_modulus_bounds_GPa": [79.5, 80.0], "universal_anisotropy_index": 0.03, "bulk_over_shear_modulus": 2.83, "young_moduli_along_x_y_z_GPa": [218, 218, 198], "linear_compressibilities_along_x_y_z_per_TPa": [1.42, 1.42, 1.58], "longitudinal_sound_speed_km_per_s": 7.77, "transverse_sound_speed_km_per_s": 3.81, "mean_sound_speed_km_per_s": 4.28, "debye_temperature_K": 636, "minimum_lattice_thermal_conductivity_W_per_m_K": 2.1}, "structure": {"cell": {"a": 4.326, "c": 6.856}, "sites": [["Cu", "4a", 0, 0, 0], ["B", "4b", 0, 0, 0.5], ["O", "8d", 0.3694, 0.25, 0.125]], "relaxed_in": "r²SCAN", "starting_structure": "a guess, made by putting other elements into a known structure and scaling its cell"}, "ground_state": {"method": "r²SCAN", "program": "dft", "energy_above_hull_meV_per_atom": 232, "magnetic_order": "none"}, "run_times": {"this_property": ["r²SCAN relaxation in a fixed cell for the elastic constants, 2 runs (8 atoms, 7×7×7 k-mesh): 11 s (5 steps) and 13 s (6 steps) on 16 vCPUs (AMD EPYC).", "r²SCAN relaxation in a fixed cell for the elastic constants, 3 runs (8 atoms, 7×7×7 k-mesh): from 7 s (1 step) to 18 s (5 steps) on 4 vCPUs (AMD EPYC), summing to 42 s.", "Together these used 9.2 vCPU-minutes."]}}